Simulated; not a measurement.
{"formula": "CdSe", "space_group": "F-43m", "property": "the elastic constants, and the bulk, shear and Young's moduli", "method": {"name": "small strains, starting from the crystal as relaxed in optB88-vdW", "program": "VASP 6.6.1", "run_in": "optB88-vdW", "as_run": ["VASP strained the relaxed crystal, in optB88-vdW."], "in_general": "The cell is strained slightly along each independent direction, its atoms are relaxed, and the elastic constants are read from the stresses, in the ground state's own method and magnetic order. The moduli are Hill's means for a dense polycrystal at 0 K. They say how a perfect crystal gives at first, and nothing of when it yields or breaks. Our DFT code, VASP or ABINIT gives the forces and stresses, and our own scripts fit the constants to them. Outside our DFT code they also relax the atoms, and they correct VASP's stress for its cutoff."}, "notes": ["VASP strained the relaxed crystal, in optB88-vdW."], "values": {"bulk_modulus_in_GPa": 47, "shear_modulus_in_GPa": 14, "Young's_modulus_in_GPa": 37}, "structure": {"cell": {"a": 6.172}, "sites": [["Cd", "4a", 0, 0, 0], ["Se", "4c", 0.25, 0.25, 0.25]], "relaxed_in": "optB88-vdW", "starting_structure": "a calculated one from the Materials Project"}, "notes_on_the_results": {"notes": ["Elastic constants in GPa (atoms relaxed under strains of about 1%): C₁₁ = 57.5, C₁₂ = 42.3, C₄₄ = 20.2.", "A polycrystal, by Hill's mean: bulk modulus 47.4 GPa, shear modulus 13.7 GPa, Young's modulus 37.4 GPa, Poisson's ratio 0.37."]}, "run_times": {"this_calculation": ["The learned potential PET-OMat, finite-difference Hessian to precondition DFT's relaxation, 2 runs (2 atoms): 9 to 10 s each on 4 vCPUs (Intel Xeon).", "VASP, optB88-vdW relaxation in a fixed cell for the elastic constants, 2 runs (2 atoms, 19×19×19 k-mesh, 2 steps): 4.0 to 4.1 min each on 16 vCPUs (Intel Xeon).", "Together these used 2.2 vCPU-hours."]}}